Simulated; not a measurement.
{"property": "adsorption energy", "adsorbate": "GaMe3", "adsorbate_name": "trimethylgallium", "adsorbate_formula": "C3H9Ga", "surface": "graphite(0001)", "series": ["Adsorption of GaMe3 on layered materials, changing the material"], "definition": "The energy of the slab with one adsorbate, less those of the relaxed clean slab and the free adsorbate, so that a negative one means binding. It has no zero-point, thermal or spin–orbit term.", "method": "Plane-wave PAW DFT, with a dipole correction and Gaussian smearing of 0.2 eV, extrapolated to none. r²SCAN+rVV10 relaxed the slabs at a cutoff of 570 eV with a shifted 3×3 mesh. rev-vdW-DF2 and RPBE-D3 are self-consistent single points on those structures, at 510 eV. D3 is the dftd3 library's, with zero damping for RPBE. The free adsorbate is in a box, at Γ with 0.01 eV of smearing, relaxed from a conformer that the learned potential OrbMol chose. The DFT code's cutoffs are the middle of a smooth edge, and its single points have its search for lower electronic states. The slab's runs have no spin.", "slab": "The slab was cut from the bulk crystal, with 3 sheets. The lowest 2 are held. Its cell has 150 C, and one adsorbate on one side, which is 0.77 per nm².", "search": "The learned potential PET-MAD with D3 and another learned potential proposed poses from 240 starts and 48 further moves. DFT took a few steps in 8 trials, and went on to relax 3. The search was for the whole molecule, and didn't look for its reactions, whose products may lie much lower. Starts were put in contact, so a barrier may lie between the gas and a structure here.", "known_errors": "Against 9 measured energies of hydrocarbons, N₂ and CO on graphite or graphene, r²SCAN+rVV10 passed our check. It missed them by 0.01 eV on average (3% of their mean), and changes between like cases by 0.02 eV (7%). The other methods' errors in the energies were 6% in rev-vdW-DF2 and 6% in RPBE-D3. None of those adsorbates had Ga, so this case counts as unchecked. In 76 adsorptions of molecules on silicon and, less often, its oxide and nitride, mostly weak ones, the mean differences from our values corrected to CCSD(T) were 8% (0.05 eV) for r²SCAN+rVV10, 10% for rev-vdW-DF2, 12% for ωB97M-V, 15% for RPBE-D3 and 17% for HSE06-D3. In 70 random cases, two searches that were at least as thorough as this one differed by over 0.05 eV in five (by up to 1.2 eV, or about 50%), and in a sixth only one of them found a minimum with the molecule whole. So a lower structure is missed in a few per cent or more. In 25 cases, 1.3 to 2 times the area moved the energy by 0.02 eV on average (1%), and 0.19 at most. In 27 cases on nine crystalline faces, a slab half as thick again moved it by 0.01 eV on average (1%) and 0.08 at most, but on rutile TiO₂(110) the thickness moved it by up to 0.3 eV (12%).", "adsorption_energy_eV": {"r²SCAN+rVV10": -0.56, "rev-vdW-DF2": -0.51, "RPBE-D3": -0.52}, "agreement": "The 3 functionals agree on the sign. They span 0.05 eV, or 9% of r²SCAN+rVV10's value.", "log10_of_the_desorption_rate_per_s": {"about": "Only an estimate, which takes the binding energy for the barrier. Its prefactor of 1e16 per second is assumed, and could be off by two or three powers of ten. Each 0.1 eV of error in the energy is about another, and r²SCAN+rVV10 mostly binds too strongly, so the true rate is probably higher, and may lie outside the range. A reaction may come first.", "150 °C": {"r²SCAN+rVV10": 9, "range_over_the_functionals": [9, 10]}, "300 °C": {"r²SCAN+rVV10": 11, "range_over_the_functionals": [11, 12]}}, "in_r²SCAN+rVV10": {"geometry": {"about": "A bond here is a distance within 0.4 Å of the sum of two covalent radii, or 0.3 Å with H.", "binding": "No atom of it is within bonding distance of the surface, and it has no ordinary hydrogen bond.", "pair_that_comes_nearest_to_a_bond_ang": {"adsorbate Ga to surface C": 3.2}, "height_of_its_lowest_Ga_over_the_outermost_C_ang": 3.19, "largest_move_in_the_slab_but_for_H_ang": {"C": 0.09}, "shortest_distance_to_its_periodic_images_ang": 7.85}, "parts_of_the_energy_eV": {"straining_the_slab": 0.0, "straining_the_adsorbate": 0.01, "joining_the_two_in_those_shapes": -0.57}, "rVV10's_term_within_the_whole_eV": -0.38, "bader_charges_e": {"net_on_the_adsorbate's_atoms": -0.01}, "dipole_of_the_free_adsorbate_debye": 0.0, "work_function_clean_and_covered_eV": [4.29, 4.36], "structure": {"about": "In Å, from the slab's nearest atom, with z along the outward normal.", "cell_ang": [[12.274, 0.0, 0.0], [-6.137, 10.629, 0.0], [0.0, 0.0, 28.0]], "adsorbate": ["Ga -2.49 0.05 3.21", "C -3.65 1.64 3.32", "H -3.19 2.53 2.88", "H -3.84 1.85 4.37", "H -4.62 1.47 2.84", "C -0.54 0.26 3.32", "H 0.00 -0.58 2.88", "H -0.27 0.31 4.38", "H -0.20 1.18 2.85", "C -3.29 -1.74 3.32", "H -3.39 -2.00 4.38", "H -4.28 -1.78 2.87", "H -2.66 -2.50 2.86"], "nearest_atoms_of_the_slab": ["C 0.00 0.00 0.00", "C -3.68 2.13 0.00", "C -3.68 -2.13 0.00", "C -4.91 -1.42 0.00", "C -2.46 2.83 0.00", "C 0.00 -1.42 0.01", "C -2.46 -1.42 0.00", "C -1.23 0.71 0.00", "C -3.68 0.71 0.00", "C -4.91 2.83 0.01", "C -1.23 2.13 0.01", "C -3.68 -3.54 0.01", "C -2.46 0.00 0.01", "C -4.91 0.00 0.01", "C -1.23 -2.13 0.01", "C 1.23 0.71 0.01", "C -6.14 2.13 0.02", "C 0.00 2.83 0.01", "C -6.14 0.71 0.01", "C 1.23 2.13 0.02", "C -2.46 -4.25 0.02", "C -1.23 -3.54 0.02", "C -6.14 -2.13 0.01", "C -2.46 4.25 0.01", "C 1.23 -2.13 0.02", "C -4.91 4.25 0.02", "C -3.68 4.96 0.02", "C 2.45 0.00 0.02"]}}, "orbital_levels_from_the_vacuum_eV": {"about": "An empty level within 1.2 eV of the vacuum is left out.", "r²SCAN+rVV10": {"free_adsorbate": {"highest_filled": -6.41}}}, "runs_below": "They are those on the slab with its adsorbate, and any that ran out of memory. The references' had like inputs, and are left out with their warnings. The first steps were stopped after six on purpose, which the DFT code can call a failure.", "run_times": ["relaxations with a learned potential, and not DFT (163 atoms): 36 s on one shared H100.", "search for poses with the learned potential PET-MAD-S 1.6.0 and D3 (163 atoms): 2,208 s on 16 vCPUs (AMD EPYC).", "r²SCAN+rVV10 first steps from several poses in the DFT code, 2 runs (163 atoms): 1,620 to 2,605 s each on 8 vCPUs (AMD EPYC, Intel Xeon).", "r²SCAN+rVV10 relaxation, 3 runs (163 atoms): 205 to 578 s each on 8 vCPUs (AMD EPYC, Intel Xeon).", "r²SCAN+rVV10 single point, 3 runs (163 atoms): 250 to 706 s each on 8 vCPUs (Intel Xeon).", "rev-vdW-DF2 and RPBE single points (163 atoms): 327 s on 8 vCPUs (Intel Xeon)."]}